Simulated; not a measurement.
{"formula": "Sr6GaAl", "space_group": "I4/mmm", "property": "relaxed structure and formation energy", "method": {"name": "r²SCAN", "program": "dft", "known_error": "On alloys and other crystals with few anions or none in our tests, it missed measured formation enthalpies by 0.05 eV per atom and volumes by 1.5% on average. Its competing phases and elements may have used any of our builds. Put on one zero, their energies agreed within 0.13 meV per atom in nine of ten, but about one magnetic run in fifty ended in another state."}, "notes": ["A learned potential took the relaxation's first steps, and DFT finished it. No distortion of lower symmetry was looked for, except any that an order of spins or orbitals brings, so the crystal may be unstable against one.", "The states at the Fermi level are averaged over about 0.1 eV.", "A label such as Sr1 counts that element's sites, in the structure's order."], "structure": {"cell": {"a": 5.628, "c": 21.444}, "sites": [["Sr", "4e", 0, 0, 0.2506], ["Sr", "8g", 0, 0.5, 0.0891], ["Ga", "2a", 0, 0, 0], ["Al", "2b", 0, 0, 0.5]], "relaxed_in": "r²SCAN", "before_relaxation": {"source": "a calculated one from the Alexandria database", "space_group": "I4/mmm", "cell": {"a": 5.722, "c": 20.574}, "sites": [["Sr", "4e", 0, 0, 0.2512], ["Sr", "8g", 0, 0.5, 0.0908], ["Ga", "2a", 0, 0, 0], ["Al", "2b", 0, 0, 0.5]]}}, "values": {"formation_energy_eV_per_atom": null, "cohesive_energy_eV_per_atom": 2.3, "band_gap_eV": 0.0, "states_at_fermi_level_per_eV_per_atom": 0.38, "unenhanced_sommerfeld_coefficient_mJ_per_K2_per_mol_of_atoms": 0.9, "density_g_per_cm3": 3.04, "volume_Å3_per_atom": 42.45, "magnetic_order": "antiferromagnetic", "kind_of_order_is_decided_in_this_method": true, "net_moment_μB_per_formula_unit": 0.0, "dimensions_of_bonding": 3, "is_polar": false, "nearest_neighbours_Å": {"Sr–Al": 3.4, "Sr–Ga": 3.4, "Sr–Sr": 3.82}, "neighbours": {"Sr1": "12 Sr (4 at 3.98, 4 at 4.44 and 4 at 4.46 Å) [cuboctahedron]", "Sr2": "2 Ga at 3.40 Å, 2 Al at 3.40 Å and 9 Sr at 3.82 to 4.46 Å", "Ga": "8 Sr at 3.40 Å [cube]", "Al": "8 Sr at 3.40 Å [cube]"}, "shortest_distances_of_other_pairs_Å": {"Ga–Al": 3.98}, "energy_above_hull_meV_per_atom": null}, "notes_on_the_results": {"notes": ["The energy above the hull has no value, since the competing phases weren't searched for spins that no one atom holds, which could lower them too. Nor were the elements, so the formation energy, which such spins could change by much of its size, has no value either.", "The spin density's absolute value adds up to 2.83 μB per formula unit, and the moments within atomic spheres, without their signs, to 0.48. Before it's relaxed, this state lies 12.6 meV per atom below the one without spin. DFT often gives a metal weak moments that the real one lacks, so this one's may not be real."]}, "run_times": {"relaxation_and_ground_state": ["The learned potential PET-MAD, first guess at the structure, which DFT may not use (8 atoms): 12 s on 4 vCPUs (Intel Xeon).", "r²SCAN single point, 7 runs: from 11 s (8 atoms, 100 k-points, light settings) to 89 s (8 atoms, 100 k-points, spin-polarised, light settings) on 4 vCPUs (Intel Xeon), summing to 4.8 min.", "r²SCAN single point (16 atoms, 64 k-points, spin-polarised, light settings): 21 s on 16 vCPUs (Intel Xeon).", "r²SCAN relaxation, 2 runs (8 atoms): 10 s (288 k-points, 4 steps) and 18 s (147 k-points, 6 steps) on 16 vCPUs (Intel Xeon).", "r²SCAN single point, 18 runs: from 13 s (8 atoms, 288 k-points) to 11 min (8 atoms, 800 k-points, spin-polarised) on 4 vCPUs (Intel Xeon), summing to 38 min.", "r²SCAN relaxation, 2 runs (16 atoms, spin-polarised): 1.7 min (64 k-points, 5 steps) and 2.6 min (144 k-points, 3 steps) on 4 vCPUs (Intel Xeon).", "r²SCAN single point with band energies (16 atoms, 144 k-points, bands at 44 k-points, spin-polarised): 4.5 min on 4 vCPUs (Intel Xeon).", "Together these used 3.6 vCPU-hours."]}}